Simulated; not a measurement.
{"formula": "Bi4InTe7", "space_group": "P-3m1", "property": "optical response and colour of a metal", "method": {"name": "r²SCAN+rVV10", "program": "dft", "known_error": "In our tests on 21 metals, its reflectance near 633 nm missed the measured one by 4 percentage points in the median, but by 19 to 28 in copper, TiN and AuAl₂, and in an earlier test by 38 in VN."}, "notes": ["The spectrum is that of independent particles, without local fields or spin–orbit coupling. The free electrons' damping isn't calculated, but taken as 0.1 eV. The transitions between bands are smeared by 0.1 eV, and their lifetimes, which would smooth peaks and dips, are left out.", "A reflectance is a flat surface's at normal incidence, and the colour is that of its mirror reflection in daylight. They and ε are means over polarisations. The film is free-standing and has that mean ε, and the sunlight is AM1.5G. The sphere is far smaller than the wavelength, and a value for a range is a mean over photon energy.", "Local fields would change ε most for light polarised perpendicular to its layers.", "The lowest plasmon is taken as the first energy at which ε₁ rises through zero with an ε₂ under 2, or under 5 if that zero is sharp. The strongest peak of energy loss can lie far higher. Over 8 eV ε₁ often grazes zero, so the plasmon can be many eV wide, and another zero could have counted. Its energy hasn't been tested against measurement."], "values": {"unscreened_plasma_energy_of_free_electrons_eV": 1.13, "least_unscreened_plasma_energy_over_polarisations_eV": 0.77, "polarisation_of_plasmon_and_onset": "across c", "lowest_plasmon_eV": 16.19, "interband_onset_eV": 0.65, "reflectance_percent": {"450 nm": 72, "550 nm": 64, "633 nm": 58, "650 nm": 57}, "permittivity_at_633_nm": {"ε1": 24, "ε2": 34}, "interband_ε2": {"0.5 eV": 0.22, "0.75 eV": 3.4, "1 eV": 20, "1.25 eV": 34, "1.5 eV": 32, "2 eV": 37, "3 eV": 20, "5 eV": 2.6}, "colour_CIELAB": {"L*": 84, "a*": -2, "b*": -6, "C*": 7}, "sunlight_absorbed_by_an_opaque_piece_percent": 40, "daylight_through_a_10_nm_film_percent": 8, "width_of_hyperbolic_range_eV": 0.0, "absorption_of_a_small_sphere_in_water_um2_per_um3": {"400 to 700 nm": 6.4, "700 to 1350 nm": 2.2}, "mean_interband_ε2_from_800_to_2500_nm": 19}, "structure": {"cell": {"a": 4.373, "c": 24.659}, "sites": [["Bi", "2d", "1/3", "2/3", 0.1568], ["Bi", "2d", "1/3", "2/3", 0.4168], ["In", "1a", 0, 0, 0], ["Te", "1b", 0, 0, 0.5], ["Te", "2c", 0, 0, 0.227], ["Te", "2d", "1/3", "2/3", 0.6532], ["Te", "2d", "1/3", "2/3", 0.9274]], "relaxed_in": "r²SCAN+rVV10", "starting_structure": "a calculated one from the Alexandria database"}, "ground_state": {"method": "r²SCAN+rVV10", "program": "dft", "energy_above_hull_meV_per_atom": 19, "magnetic_order": "none"}, "notes_on_the_results": {"notes": ["The free electrons' plasma energy is 1.13 eV (1.3 across c and 0.8 along c). The plasmon is given for light polarised across c, where the crystal conducts best. That polarisation's ε₁ first rises through zero at 0.20 eV, but with an ε₂ of 15 that is too damped to count as a plasmon. The lowest zero that is sharp, or has little loss, is the plasmon at 16.19 eV. By axis, the lowest plasmons are: none under 8 eV (a zero at 0.20 eV is too damped) across c and 6.18 eV along c.", "Up to 8 eV, the mean ε₂ of the transitions between bands has local peaks of 47 at 2.3 eV and 5.9 at 7.1 eV. For light polarised across c, the ε₂ of the transitions between bands first reaches 1 at 0.65 eV. A clear window, in which it stays under 1 just above the plasmon, is looked for only where the plasmon lies under 5 eV.", "At 633 nm, depending on the polarisation, it reflects 59% across c and 55% along c, a contrast of 4 points.", "The absorption of a small sphere of it in water has no strong, clear peak between 0.5 and 5 eV, but rises to 200 μm² per μm³ by 5 eV. The sphere's plasmon needs ε₁ near −3.5 and a small ε₂.", "From 7.06 eV to 7.47 eV, ε₁ is negative for one polarisation and positive for another, and that is the widest of several such stretches. But to count as hyperbolic it has to be larger in size than ε₂ in both, and no such range is 0.05 eV wide. Within that stretch it comes nearest at 7.13 eV, where ε is −1.1 + 6.7i across c and 0.65 + 4.1i along c.", "The remaining notes are on the crystal's structure and ground state.", "Spin–orbit coupling takes the ground state's density of states at the Fermi level from 0.33 to 0.41 per eV per atom."]}, "run_times": {"this_property": ["r²SCAN+rVV10 single point with independent-particle optics (12 atoms, 200 k-points, 109 empty bands): 9.6 min on 16 vCPUs (AMD EPYC)."]}}